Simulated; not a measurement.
{"formula": "In3GaP4", "space_group": "P-43m", "property": "lattice thermal conductivity", "of": {"temperature_K": 600}, "method": {"name": "the phonons' Boltzmann equation with three-phonon, four-phonon and isotope scattering, and wave-like tunnelling between branches, on forces from r²SCAN", "program": "The DFT code, phono3py 4.13 and FourPhonon 1.3, with our own scripts for the force constants", "known_error": "In our test of r²SCAN near 300 K on 44 crystals that are bonded in three dimensions, it lay typically 13% above single crystals' measured values and 50% above polycrystals', and one in ten was off by a factor of 2."}, "notes": ["In and Ga are ordered here on sites with like surroundings, over which a real sample may mix them at random. The conductivity is the ordered model's. Scattering by disorder is left out, so the disordered alloy's may be several times lower, above all where it mixes unlike masses.", "The conductivity is a mean over directions, for the perfect lattice as it is at 0 K, whether or not that survives to this temperature.", "The force constants were fitted to the forces in 78 randomly displaced supercells, with Born charges found by perturbation theory with r²SCAN.", "The strongest bonds set the cubic forces' share, which says little of a loosely held atom.", "The carriers' medians are weighted by the heat that each mode carries, and that of the free path needn't be the product of the other two. These medians follow whichever modes still carry the heat, so more scattering can raise them.", "Branches are counted from the lowest at each wavevector.", "The phonons' mesh has 1,331 wavevectors, and a listed mode's share of the heat is that of all its equivalent wavevectors together. The modes nearest Γ also stand for the longer waves that the mesh misses, so their shares, and those of the lowest frequencies, depend on the mesh. The four-phonon rates are sampled at random, so the lifetime and share of a mode that is scattered mostly that way can be far off.", "Tunnelling between branches is in the conductivity, and is left out of the shares of the heat and of the medians. Tunnelling isn't calculated again for any figure in grains, with one isotope or without four-phonon scattering.", "The grains' walls are taken to scatter every phonon.", "Wavevectors q are in the reciprocal axes of the conventional cell.", "The remaining notes are on the crystal's structure and ground state.", "The gap in r²SCAN is typically 20 to 30% too narrow, by our tests."], "structure": {"cell": {"a": 5.792}, "sites": [["In", "3c", 0, 0.5, 0.5], ["Ga", "1a", 0, 0, 0], ["P", "4e", 0.2388, 0.2388, 0.2388]], "relaxed_in": "r²SCAN", "starting_structure": "a calculated one from the Alexandria database"}, "values": {"conductivity_W_per_m_K": 19, "isotopically_pure_conductivity_W_per_m_K": 19, "conductivity_in_100_nm_grains_W_per_m_K": 7.3, "lattice_thermal_diffusivity_mm2_per_s": 11, "isochoric_heat_capacity_MJ_per_m3_K": 1.66, "heat_carriers": {"median_free_path_nm": 220, "median_speed_km_per_s": 2.4, "median_lifetime_ps": 78, "percent_of_heat_capacity_that_carries_half_the_heat": 1.3}, "frequency_below_which_heat_is_carried_cm-1": {"50%": 50, "90%": 97}, "percent_of_heat_by_frequency_cm-1": {"0 to 20": 9, "20 to 40": 19, "40 to 60": 39, "60 to 80": 16, "80 to 100": 8, "100 to 120": 4, "over 120": 4}, "percent_of_heat_by_branch": {"1": 27, "2": 28, "3": 24, "4": 1, "5": 2, "6": 3, "7 to 24": 15}, "modes_that_carry_the_most_heat": [{"branch": 3, "at": "q = (1/11, 1/11, 0)", "equivalent_wavevectors": 12, "frequency_cm-1": 39, "speed_km_per_s": 5.0, "lifetime_ps": 120, "percent_of_heat": 4.7}, {"branch": 3, "at": "q = (1/11, 0, 0)", "equivalent_wavevectors": 6, "frequency_cm-1": 25, "speed_km_per_s": 4.8, "lifetime_ps": 180, "percent_of_heat": 4.0}, {"branch": 3, "at": "q = (1/11, 1/11, 1/11)", "equivalent_wavevectors": 8, "frequency_cm-1": 50, "speed_km_per_s": 5.2, "lifetime_ps": 150, "percent_of_heat": 3.8}, {"branch": 3, "at": "q = (2/11, 1/11, 0)", "equivalent_wavevectors": 24, "frequency_cm-1": 58, "speed_km_per_s": 4.5, "lifetime_ps": 73, "percent_of_heat": 3.8}, {"branch": 1, "at": "q = (1/11, 0, 0)", "equivalent_wavevectors": 6, "frequency_cm-1": 17, "speed_km_per_s": 3.1, "lifetime_ps": 360, "percent_of_heat": 3.3}, {"branch": 2, "at": "q = (1/11, 0, 0)", "equivalent_wavevectors": 6, "frequency_cm-1": 17, "speed_km_per_s": 3.1, "lifetime_ps": 360, "percent_of_heat": 3.3}, {"branch": 2, "at": "q = (3/11, 2/11, 1/11)", "equivalent_wavevectors": 48, "frequency_cm-1": 52, "speed_km_per_s": 2.5, "lifetime_ps": 100, "percent_of_heat": 3.1}, {"branch": 1, "at": "q = (1/11, 1/11, 0)", "equivalent_wavevectors": 12, "frequency_cm-1": 17, "speed_km_per_s": 2.2, "lifetime_ps": 330, "percent_of_heat": 2.7}], "heat_capacity_weighted_anharmonic_linewidth_percent_of_frequency": 0.79, "cubic_forces_at_classical_thermal_displacements_percent_of_harmonic": 23, "four_phonon_percent_of_heat_carrying_phonons_scattering": 38, "tunnelling_percent_of_conductivity": 1}, "ground_state": {"method": "r²SCAN", "program": "dft", "energy_above_hull_meV_per_atom": 19, "magnetic_order": "none"}, "notes_on_the_results": {"notes": ["The conductivity would be 83% higher without four-phonon scattering, and 1% lower in the relaxation-time approximation. The rise without four-phonon scattering is more than those collisions' share suggests, partly since it rests on modes with little other scattering, which are sampled coarsely.", "Our own correction for the longest sound waves, which phono3py's mesh samples poorly, gives 10% of the conductivity.", "A separate calculation of its harmonic spectrum, by frozen waves, found no imaginary mode at its own wavevectors."]}, "run_times": {"this_property": ["Drawing of randomly displaced supercells: 1 s on 4 vCPUs (AMD EPYC).", "r²SCAN single point, 36 runs: from 7 s (40 atoms, 2×2×2 k-mesh) to 14 s (40 atoms, 16 k-points) on 16 vCPUs (AMD EPYC), summing to 5.4 min.", "r²SCAN single point, 46 runs: from 11 s (24 atoms, 12 k-points) to 20 s (32 atoms, 9 k-points) on 4 vCPUs (AMD EPYC), summing to 12 min.", "r²SCAN DFPT permittivity and Born charges with their ground state (8 atoms, 108 k-points, 500-point k-mesh for the density and further k-points of its own for the field's response): 40 s on 4 vCPUs (AMD EPYC).", "phono3py and FourPhonon, phonon Boltzmann transport with three-phonon scattering and randomly sampled four-phonon processes, after a fit of force constants to given forces (8 atoms, 1,331 three-phonon q-points): 48 s on 16 vCPUs (Intel Xeon).", "Together these used 2.5 vCPU-hours."]}}